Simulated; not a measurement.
{"formula": "CaMnF6", "space_group": "C2/m", "property": "magnetic ground state among collinear orders", "method": {"name": "r²SCAN+U (U = 1.7 eV on Mn)", "program": "dft", "known_error": "On oxides and halides with a U in our tests, it told rightly whether a magnet has a net moment or is an antiferromagnet in 158 of 184, missed measured ordered moments by 0.3 μB on average, and gave an order to 10 of 11 that really have none. Its competing phases and elements may have used any of our builds. Put on one zero, their energies agreed within 0.13 meV per atom in nine of ten, but about one magnetic run in fifty ended in another state."}, "notes": ["The moments are spins alone, and a site's is that within a sphere whose radius is about 0.4 of its atom's shortest bond.", "In our tests on five chlorides and bromides, the gap in r²SCAN with a U was up to 1.5 eV too narrow. We have tested no fluoride, whose gap may be several eV too narrow."], "caution": "Some of these results are doubtful; see the notes after them.", "values": {"magnetic_order": "antiferromagnetic", "kind_of_order_is_decided_in_this_method": false, "net_moment_μB_per_formula_unit": 0.0, "site_moments_μB": {"Mn": [2.49, -2.49]}, "list_of_orders": [{"order": "the ground state's order (spins opposed in all of the Mn–Mn pairs at 5.47 Å and half at 5.51 Å)", "energy_meV_per_magnetic_atom": -0.4}, {"order": "spins opposed in none of the Mn–Mn pairs at 5.47 Å and half at 5.51 Å", "energy_meV_per_magnetic_atom": -0.3}, {"order": "spins opposed in all of the Mn–Mn pairs at 5.47 Å and all at 5.51 Å", "energy_meV_per_magnetic_atom": -0.2}, {"order": "spins opposed in all of the Mn–Mn pairs at 5.47 Å and none at 5.51 Å", "energy_meV_per_magnetic_atom": -0.2}, {"order": "parallel spins", "energy_meV_per_magnetic_atom": 0}]}, "structure": {"cell": {"a": 9.417, "b": 5.731, "c": 5.469, "beta": 124.72}, "sites": [["Ca", "2a", 0, 0, 0], ["Mn", "2d", 0, 0.5, 0.5], ["F", "4i", 0.2798, 0, 0.3948], ["F", "8j", 0.0558, 0.2771, 0.7746]], "relaxed_in": "r²SCAN+U (U = 1.7 eV on Mn)", "starting_structure": "a calculated one from the Alexandria database"}, "ground_state": {"method": "r²SCAN+U", "program": "dft", "energy_above_hull_meV_per_atom": 6}, "notes_on_the_results": {"notes": ["By their coarse meshes of k-points, the list's energies can be several meV off.", "The lowest orders that were compared lie within 1 meV per magnetic atom of each other, so in this method the crystal would order only below about 10 K, if at all, unless other pairs of spins couple more strongly.", "The crystal's relaxation moved far from the starting structure.", "The crystal lies 6 meV per atom above another structure of this formula, one from the Materials Project in space group R-3.", "The magnetic order is undecided, since the lowest states are too close to rank with confidence. One of them has a net moment of 3.0 μB per formula unit, and the values are for another. Spins are opposed in all of the Mn–Mn pairs at 5.47 Å and in half at 5.51 Å. The spins form alternating (1 1 −1) layers, 4.0 Å apart.", "This is the lowest state found from 11 collinear starts. The list's distances and energies, per Mn, are from rougher runs with fewer k-points, on the structure relaxed from parallel spins. With the full k-points, and relaxed only where that promised a gain, this state lies 0.4 meV per Mn below parallel spins. Relaxing this order promised next to no gain, so its structure is the one to which the parallel start relaxed. The gap depends on the order: in r²SCAN+U and on the same k-points, another state, with a net moment of 3.0 μB per formula unit, has a gap that is 0.08 eV narrower. In the rougher runs, an opposed order at −0.3 meV per Mn has a gap in r²SCAN+U that is 0.19 eV wider than parallel spins'. The list leaves out further states, from −0.2 up."]}}